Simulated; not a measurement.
{"material": "amorphous SiO₂/largely crystalline HfO₂ with an oxide layer of 50% La and 50% Li", "family": "dipole layers between amorphous silica and largely crystalline hafnia", "design": {"dopant": "La", "codopant": "Li", "share": 50}, "added_cations_1e14_per_cm2": {"La": 3.63, "Li": 3.63}, "method": "Learned potentials made this structure. NEP89 quenched the two films, and PET-MAD relaxed them, and then, with every mass set to 25 u, melted the middle of the stack at 5000 K, held it at 3200 K for 4.5 ps, cooled it to 1400 K in 9 ps and then to 100 K, and relaxed it. r²SCAN at 500 eV (PAW, Γ point, dipole correction) then relaxed it for up to 12 steps, towards 0.12 eV/Å. Atoms tagged 0 stayed where the potentials put them, and those tagged 2 moved as one body. The undoped stacks' and crystalline oxides' values were calculated beforehand in the DFT code, with the same PAW files. A threshold shift is the vacuum step of a blank, which is the same stack with a layer of HfO₂, less this stack's.", "check_against_measurements": "This method missed its check: for six elements, differences between mean shifts were 0.32 V off, where 0.25 was allowed and predicting no change gives 0.44. That supports a large change's direction, and not its size. The other quantities are unchecked. No measured shift was compared for Li.", "limits": "There is no silicon channel, gate metal or fixed charge, and the layer was put at the interface by hand. The potentials have no explicit long-range electrostatics. PET-MAD's energies favour large dipoles more than r²SCAN's do, so it probably exaggerates differences between layers. The slab's free faces can set its gap. The melt's height is fixed by an assumed volume for each oxide, which the added thickness mostly repeats.", "note": "This is one small glass. Its step scatters from glass to glass by 0.6 to 1.2 V, depending on the layer, so only the mean of many is a prediction. A state's shares are as the DFT code divides it among the atoms, and another division would give other shares.", "zero_of_the_shifts": "The blank only adds HfO₂ to HfO₂, which should shift nothing, yet its vacuum step lies 0.26 ± 0.05 V from that of the stack with no layer, for an unknown cause. So the zero of these shifts is unsure by about that much, and those from the blank were mostly more negative than the measured ones.", "threshold_shift_of_all_cells_V": {"mean": -0.989, "standard_error": 0.079, "cells": 128, "mean_from_the_stack_with_no_layer": -0.724}, "r2SCAN": {"vacuum_step_hafnia_less_silica_eV": -0.712, "slab_gap_eV": 4.313, "highest_filled_state_shares": {"O": 0.94, "Si": 0.03, "Hf": 0.0, "La": 0.0, "Li": 0.03}, "lowest_empty_state_shares": {"O": 0.4, "Si": 0.0, "Hf": 0.59, "La": 0.01, "Li": 0.0}, "threshold_shift_V": -0.239, "largest_force_left_eV_per_angstrom": 0.085, "dopants": {"La": {"effective_coordination_number": 4.62, "oxygen_bond_angstrom": 2.375, "share_of_its_oxygens_on_Si": 0.37, "share_of_its_oxygens_on_Hf": 0.74}, "Li": {"effective_coordination_number": 3.22, "oxygen_bond_angstrom": 1.953, "share_of_its_oxygens_on_Si": 0.58, "share_of_its_oxygens_on_Hf": 0.42}}, "Si_O_Si_bridges": 42, "oxygens_on_one_Si": 12, "O_O_bonds": 0}, "structure_from_the_learned_potentials": {"cell_angstrom": [10.5, 10.5, 28.0], "elements": "O O O O Si O O Si O O O Si O O Si O O Si O O O O O O O O O O Si O Si O Si O O Si O Si O O O O Si O Si O O Si O O Si Si Si O O Si O O O O O Si Si O Si Si O Si Si Si O O O O O O O O O O Hf Hf Hf Hf Hf O Hf O O Hf Hf O O O O O O O O Hf O O O Hf Hf O Hf O O Hf Hf O Hf O O Hf O O O O O O Hf O O Hf Hf Hf O O Hf Hf Hf O Hf O O O O O O O O O O La Li Li O O O La La O Li La O O Li O", "tags": "0100001010110000100011001011011001110111011010101010100011111110001101102121212122212111221212222211221212211112222121111221121121112222111112211111111111111111", "positions_angstrom": [[1.927, 1.31, 7.402], [9.988, 7.166, 13.833], [3.949, 4.829, 5.631], [0.362, 1.265, 5.282], [1.901, 1.433, 5.77], [4.692, 8.739, 5.147], [7.632, 3.103, 12.868], [2.369, 4.428, 5.761], [9.11, 5.705, 11.314], [0.579, 6.617, 7.205], [0.485, 9.969, 8.836], [7.174, 2.644, 14.334], [9.398, 4.539, 6.982], [5.057, 4.369, 7.832], [8.849, 8.543, 5.827], [2.846, 0.21, 5.255], [1.795, 0.927, 11.853], [0.757, 1.27, 8.519], [10.086, 7.746, 5.106], [2.122, 8.178, 5.626], [6.96, 10.396, 11.538], [6.836, 7.874, 10.931], [7.41, 8.107, 5.194], [7.438, 3.297, 8.208], [5.332, 2.947, 9.929], [5.612, 6.641, 6.441], [4.796, 7.906, 9.272], [1.081, 9.145, 12.945], [5.364, 5.053, 6.401], [3.14, 10.378, 13.982], [4.47, 2.944, 11.305], [6.166, 9.104, 7.265], [8.04, 3.655, 6.73], [6.865, 5.012, 10.027], [0.201, 5.139, 9.354], [9.679, 8.939, 8.706], [9.86, 1.13, 7.714], [1.452, 2.42, 11.306], [4.728, 1.366, 11.731], [0.798, 7.026, 11.557], [2.357, 2.89, 5.208], [0.787, 0.974, 14.23], [4.912, 5.64, 12.936], [6.804, 4.389, 5.92], [10.276, 6.325, 10.444], [1.598, 4.3, 7.217], [4.679, 9.184, 11.582], [5.981, 8.136, 5.958], [8.429, 9.632, 9.531], [1.528, 5.65, 5.006], [5.354, 0.069, 11.035], [9.491, 1.085, 6.127], [6.146, 4.026, 9.022], [8.904, 10.156, 5.675], [3.611, 9.394, 7.453], [0.962, 7.053, 5.688], [4.893, 4.058, 12.382], [0.777, 2.188, 9.779], [9.956, 7.611, 9.559], [2.88, 3.14, 11.035], [5.649, 9.686, 15.53], [10.458, 8.039, 12.612], [5.166, 7.789, 10.848], [8.875, 8.168, 7.401], [4.966, 9.235, 8.344], [0.256, 5.11, 7.72], [4.432, 6.531, 11.515], [7.885, 9.139, 10.952], [3.306, 9.262, 5.854], [1.722, 0.106, 13.251], [5.265, 10.465, 9.4], [8.444, 2.309, 5.907], [2.511, 6.503, 22.932], [2.447, 0.089, 19.336], [2.507, 1.254, 22.934], [9.359, 9.554, 15.395], [6.009, 8.943, 22.99], [3.307, 2.51, 15.431], [4.256, 1.293, 20.98], [7.401, 7.965, 17.027], [9.51, 5.132, 21.46], [4.26, 2.546, 22.564], [0.76, 7.795, 22.562], [10.113, 0.882, 15.729], [7.758, 7.796, 22.562], [0.802, 0.036, 17.259], [9.408, 4.014, 17.905], [7.719, 0.108, 17.358], [7.758, 1.296, 20.979], [0.76, 2.545, 22.563], [0.688, 1.401, 18.833], [2.51, 8.944, 22.994], [2.334, 2.564, 18.655], [0.761, 4.017, 21.174], [0.755, 1.294, 20.978], [2.51, 3.694, 22.992], [9.508, 6.5, 22.932], [7.757, 6.545, 20.977], [7.586, 2.983, 17.879], [0.828, 6.644, 18.802], [6.008, 6.502, 22.932], [9.51, 3.691, 22.985], [3.98, 0.274, 17.209], [2.512, 10.382, 21.465], [6.035, 9.347, 17.524], [6.009, 1.253, 22.934], [6.009, 5.132, 21.461], [9.609, 2.617, 19.338], [9.53, 5.352, 19.411], [7.709, 6.839, 18.822], [2.442, 9.202, 17.72], [7.759, 9.268, 21.174], [6.009, 10.382, 21.464], [9.51, 8.94, 22.985], [6.01, 3.694, 22.989], [7.883, 1.31, 18.911], [4.257, 6.543, 20.975], [2.493, 7.918, 19.231], [6.336, 6.209, 13.303], [1.188, 7.793, 17.039], [6.049, 5.378, 19.204], [4.259, 4.016, 21.175], [4.259, 7.794, 22.562], [5.986, 7.98, 19.128], [3.688, 5.958, 13.935], [7.76, 2.546, 22.563], [6.164, 4.335, 17.225], [4.058, 1.482, 18.864], [4.259, 9.266, 21.175], [2.57, 5.406, 19.171], [4.299, 0.889, 15.201], [4.27, 6.72, 18.809], [9.511, 10.382, 21.462], [0.763, 9.268, 21.176], [2.51, 5.131, 21.462], [7.759, 4.018, 21.173], [5.939, 0.368, 19.234], [8.001, 5.461, 17.267], [4.867, 2.941, 17.842], [9.518, 0.107, 19.364], [0.302, 3.229, 12.01], [9.51, 1.25, 22.935], [0.758, 6.543, 20.978], [6.664, 3.767, 15.37], [5.994, 1.479, 14.248], [7.411, 9.942, 14.273], [4.449, 6.809, 15.479], [9.307, 9.461, 17.941], [4.526, 5.582, 17.032], [9.082, 8.844, 12.028], [0.029, 2.5, 16.976], [2.594, 4.052, 16.846], [9.565, 7.186, 15.993], [0.405, 5.289, 17.214], [2.568, 6.669, 12.546], [8.717, 3.485, 11.01], [9.536, 7.726, 18.599], [4.18, 8.184, 17.29], [7.324, 6.101, 11.694], [8.409, 1.662, 14.906]]}, "structure_after_r2SCAN": {"cell_angstrom": [10.5, 10.5, 28.0], "elements": "O O O O Si O O Si O O O Si O O Si O O Si O O O O O O O O O O Si O Si O Si O O Si O Si O O O O Si O Si O O Si O O Si Si Si O O Si O O O O O Si Si O Si Si O Si Si Si O O O O O O O O O O Hf Hf Hf Hf Hf O Hf O O Hf Hf O O O O O O O O Hf O O O Hf Hf O Hf O O Hf Hf O Hf O O Hf O O O O O O Hf O O Hf Hf Hf O O Hf Hf Hf O Hf O O O O O O O O O O La Li Li O O O La La O Li La O O Li O", "tags": "0100001010110000100011001011011001110111011010101010100011111110001101102121212122212111221212222211221212211112222121111221121121112222111112211111111111111111", "positions_angstrom": [[1.927, 1.31, 7.402], [10.03, 6.89, 13.849], [3.949, 4.829, 5.631], [0.362, 1.265, 5.282], [1.901, 1.433, 5.77], [4.692, 8.739, 5.147], [7.493, 2.681, 12.938], [2.369, 4.428, 5.761], [9.062, 5.647, 11.258], [0.579, 6.617, 7.205], [0.492, 9.949, 8.811], [6.996, 2.115, 14.356], [9.398, 4.539, 6.982], [5.057, 4.369, 7.832], [8.849, 8.543, 5.827], [2.846, 0.21, 5.255], [1.701, 0.823, 11.87], [0.757, 1.27, 8.519], [10.086, 7.746, 5.106], [2.122, 8.178, 5.626], [6.957, 10.271, 11.584], [6.796, 7.81, 10.811], [7.41, 8.107, 5.194], [7.438, 3.297, 8.208], [5.259, 2.876, 9.876], [5.612, 6.641, 6.441], [4.735, 7.881, 9.224], [0.965, 8.971, 12.844], [5.364, 5.053, 6.401], [3.007, 10.1, 13.898], [4.465, 2.869, 11.297], [6.166, 9.104, 7.265], [8.04, 3.655, 6.73], [6.8, 4.922, 10.073], [0.216, 5.077, 9.338], [9.702, 8.905, 8.722], [9.86, 1.13, 7.714], [1.422, 2.337, 11.348], [4.742, 1.3, 11.722], [0.782, 6.839, 11.551], [2.357, 2.89, 5.208], [0.616, 0.665, 14.241], [4.966, 5.577, 12.871], [6.804, 4.389, 5.92], [10.259, 6.24, 10.409], [1.598, 4.3, 7.217], [4.667, 9.101, 11.572], [5.981, 8.136, 5.958], [8.486, 9.594, 9.601], [1.528, 5.65, 5.006], [5.371, -0.012, 11.068], [9.491, 1.085, 6.127], [6.12, 3.965, 9.022], [8.904, 10.156, 5.675], [3.611, 9.394, 7.453], [0.962, 7.053, 5.688], [4.95, 3.994, 12.333], [0.795, 2.152, 9.799], [9.993, 7.558, 9.546], [2.859, 3.05, 11.126], [5.345, 9.135, 15.537], [10.394, 7.801, 12.621], [5.129, 7.729, 10.785], [8.875, 8.168, 7.401], [4.966, 9.235, 8.344], [0.256, 5.11, 7.72], [4.446, 6.448, 11.452], [7.873, 9.035, 10.969], [3.306, 9.262, 5.854], [1.591, -0.086, 13.208], [5.294, 10.422, 9.426], [8.444, 2.309, 5.907], [2.219, 5.928, 22.92], [2.165, -0.486, 19.336], [2.215, 0.679, 22.923], [9.154, 9.055, 15.46], [5.717, 8.369, 22.978], [3.156, 2.082, 15.434], [3.964, 0.719, 20.968], [7.152, 7.458, 17.008], [9.218, 4.557, 21.448], [3.967, 1.972, 22.553], [0.468, 7.221, 22.55], [9.926, 0.386, 15.711], [7.466, 7.222, 22.55], [0.596, -0.48, 17.227], [9.11, 3.457, 17.909], [7.372, -0.4, 17.306], [7.466, 0.721, 20.968], [0.467, 1.971, 22.551], [0.4, 0.833, 18.835], [2.218, 8.369, 22.982], [2.053, 1.991, 18.701], [0.469, 3.443, 21.162], [0.463, 0.72, 20.966], [2.218, 3.12, 22.98], [9.216, 5.926, 22.92], [7.464, 5.971, 20.966], [7.29, 2.449, 17.91], [0.54, 6.101, 18.797], [5.715, 5.928, 22.92], [9.217, 3.117, 22.974], [3.691, -0.261, 17.205], [2.22, 9.807, 21.454], [5.743, 8.796, 17.532], [5.717, 0.679, 22.923], [5.717, 4.558, 21.449], [9.316, 2.052, 19.329], [9.237, 4.799, 19.398], [7.434, 6.283, 18.803], [2.166, 8.654, 17.715], [7.467, 8.694, 21.162], [5.717, 9.808, 21.453], [9.218, 8.366, 22.974], [5.718, 3.119, 22.977], [7.585, 0.75, 18.899], [3.965, 5.969, 20.963], [2.204, 7.358, 19.225], [6.409, 6.16, 13.193], [0.922, 7.239, 17.025], [5.764, 4.817, 19.19], [3.967, 3.442, 21.163], [3.967, 7.22, 22.55], [5.705, 7.412, 19.11], [3.744, 5.87, 13.864], [7.468, 1.972, 22.551], [5.869, 3.781, 17.225], [3.772, 0.913, 18.874], [3.967, 8.692, 21.164], [2.28, 4.84, 19.161], [4.123, 0.445, 15.242], [3.984, 6.158, 18.81], [9.219, 9.807, 21.451], [0.471, 8.694, 21.164], [2.218, 4.557, 21.45], [7.467, 3.444, 21.161], [5.652, -0.215, 19.235], [7.71, 4.92, 17.254], [4.602, 2.374, 17.878], [9.218, -0.467, 19.314], [0.268, 3.145, 12.057], [9.217, 0.675, 22.923], [0.466, 5.968, 20.966], [6.43, 3.222, 15.383], [5.83, 0.94, 14.253], [7.167, 9.339, 14.367], [4.114, 6.443, 15.612], [8.938, 8.909, 17.837], [4.219, 5.03, 17.037], [8.985, 8.574, 12.071], [-0.214, 1.971, 16.998], [2.293, 3.493, 16.928], [9.348, 6.634, 15.962], [0.115, 4.749, 17.208], [2.57, 6.503, 12.509], [8.626, 3.406, 11.21], [9.262, 7.174, 18.563], [3.897, 7.628, 17.283], [7.285, 6.092, 11.508], [8.23, 1.16, 14.929]]}, "run_times": ["melt and quench of 2 cells with the learned potential PET-MAD, 64 runs (160 atoms): 3,018 to 5,734 s each on 4 vCPUs (AMD EPYC, Intel Xeon).", "r²SCAN relaxation, 128 runs (160 atoms): 147 to 932 s each on 16 vCPUs (AMD EPYC, Intel Xeon).", "HSE06 single point, 4 runs (160 atoms): 391 to 880 s each on 16 vCPUs (AMD EPYC, Intel Xeon)."]}